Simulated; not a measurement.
{"formula": "Sr3Ta5O15", "space_group": "P4/mbm", "property": "Bader charges", "method": {"name": "r²SCAN, with Bader's analysis of the density", "program": "our DFT code", "known_error": "In our tests on over 100 crystals, our DFT code's and VASP's mean charges of an element differed by 0.01 e in the median, and by about 0.3 e at most, in perchlorates, where our DFT code's match a calculation with all the electrons."}, "notes": ["Sites are numbered by element in the order of the structure's list, and are given only where an element's atoms differ by 0.05 e or more.", "A Bader charge is not an oxidation state: in a salt it's usually smaller, and in an alloy it also counts how the atoms share the space.", "Our own script averages the atoms' charges, and gives any maximum of the density on a bond between two like atoms of a non-metal or metalloid to those atoms.", "Electrons between the atoms, as in an electride, count as an atom's unless the density has a maximum there.", "The values leave out spin–orbit coupling."], "caution": "The crystal's structure or ground state is in some doubt; see the notes after the results.", "structure": {"cell": {"a": 12.464, "c": 3.946}, "sites": [["Sr", "2a", 0, 0, 0], ["Sr", "4g", 0.1641, 0.6641, 0], ["Ta", "2c", 0, 0.5, 0.5], ["Ta", "8j", 0.0808, 0.21, 0.5], ["O", "2d", 0, 0.5, 0], ["O", "4h", 0.2692, 0.7692, 0.5], ["O", "8i", 0.0832, 0.2055, 0], ["O", "8j", 0.008, 0.6588, 0.5], ["O", "8j", 0.0621, 0.8637, 0.5]], "relaxed_in": "r²SCAN", "starting_structure": "a calculated one from the Materials Project"}, "values": {"mean_charges_e": {"Sr": 1.68, "Ta": 2.98, "O": -1.33}, "charges_of_unlike_sites_e": {"Sr1": 1.63, "Sr2": 1.7, "O1": -1.3, "O2": -1.36, "O3": -1.31, "O4": -1.33, "O5": -1.33}, "mean_basin_volumes_Å3": {"Sr": 17.1, "Ta": 9.1, "O": 14.0}}, "ground_state": {"method": "r²SCAN", "program": "our DFT code", "energy_above_hull_meV_per_atom": 32, "magnetic_order": "none"}, "notes_on_the_results": {"notes": ["The remaining notes are on the crystal's structure and ground state.", "The ground state's Fermi level lies about 0.5 eV above a gap of about 3.1 eV, with 2 electrons between them for every 46 atoms. A functional without exact exchange, or a high symmetry, can spread out a carrier that the real crystal traps."]}, "run_times": {"this_property": ["Our DFT code, r²SCAN single point with Bader charges (46 atoms, 144 k-points): 52 s on 16 vCPUs (AMD EPYC)."]}}